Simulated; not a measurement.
{"formula": "Ag2TcBr6", "space_group": "R-3", "property": "band gap", "method": {"name": "HSE06, without phonons or spin–orbit coupling", "program": "dft", "known_error": "In our one test on a magnet of a 4d or 5d metal HSE06's gap was about 2 eV wider than the measured one, and in 44 magnetic insulators of 3d metals it missed by 0.7 eV on average."}, "notes": ["Whether the gap is direct is judged in the zone of the magnetic cell, which is twice as large as the crystal's primitive cell and folds its bands.", "The remaining notes are on the crystal's structure and ground state.", "r²SCAN+rVV10 can choose the wrong magnetic order, or give one to a crystal that really has none."], "caution": "The crystal's structure or ground state is in some doubt; see the notes after the results.", "values": {"band_gap_eV": 2.04, "gap_type": "indirect", "least_direct_gap_eV": 2.09}, "structure": {"cell": {"a": 6.854, "c": 17.69}, "sites": [["Ag", "6c", 0, 0, 0.3045], ["Tc", "3a", 0, 0, 0], ["Br", "18f", 0.0324, 0.3139, 0.0833]], "relaxed_in": "r²SCAN+rVV10", "starting_structure": "a calculated one, made by putting other elements into a structure from the Materials Project or the Crystallography Open Database and relaxing it with the learned potential PET-OMat"}, "ground_state": {"method": "r²SCAN+rVV10", "program": "dft", "energy_above_hull_meV_per_atom": 0, "band_gap_eV": 1.13, "magnetic_order": "antiferromagnetic"}, "notes_on_the_results": {"notes": ["The remaining notes are on the crystal's structure and ground state.", "The crystal's relaxation moved far from the starting structure.", "A non-collinear magnetic order, of which none was calculated, is likely to be lower.", "In its magnetic order, a distortion shifts atoms by up to 0.01 Å, which is averaged out in the structure that is given."]}, "run_times": {"this_property": ["HSE06 single point with band energies (18 atoms, 18 k-points, bands at 8 k-points, spin-polarised): 1.9 min on 16 vCPUs (Intel Xeon)."]}}